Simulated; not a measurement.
{"formula": "WPt2", "space_group": "Immm", "property": "Bader charges", "method": {"name": "r²SCAN, with Bader's analysis of the density", "program": "our DFT code", "known_error": "In our tests on over 100 crystals, our DFT code's and VASP's mean charges of an element differed by 0.01 e in the median, and by about 0.3 e at most, in perchlorates, where our DFT code's match a calculation with all the electrons."}, "notes": ["A Bader charge is not an oxidation state: in a salt it's usually smaller, and in an alloy it also counts how the atoms share the space.", "Our own script averages the atoms' charges, and gives any maximum of the density on a bond between two like atoms of a non-metal or metalloid to those atoms.", "Electrons between the atoms, as in an electride, count as an atom's unless the density has a maximum there.", "The values leave out spin–orbit coupling."], "structure": {"cell": {"a": 2.773, "b": 3.954, "c": 8.3}, "sites": [["W", "2a", 0, 0, 0], ["Pt", "4i", 0, 0, 0.3369]], "relaxed_in": "r²SCAN", "starting_structure": "a calculated one from the Materials Project"}, "values": {"mean_charges_e": {"W": 1.18, "Pt": -0.59}, "mean_basin_volumes_Å3": {"W": 13.0, "Pt": 16.3}}, "ground_state": {"method": "r²SCAN", "program": "our DFT code", "energy_above_hull_meV_per_atom": 0, "magnetic_order": "none"}, "run_times": {"this_property": ["Our DFT code, r²SCAN single point with Bader charges (3 atoms, 4,608 k-points): 12 s on 4 vCPUs (AMD EPYC)."]}}